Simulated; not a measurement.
{"material": "amorphous SiO₂/largely crystalline HfO₂ with an oxide layer of 75% Mg and 25% Y", "family": "dipole layers between amorphous silica and largely crystalline hafnia", "design": {"dopant": "Mg", "codopant": "Y", "share": 25}, "added_cations_1e14_per_cm2": {"Mg": 5.44, "Y": 1.81}, "method": "Learned potentials made this structure. NEP89 quenched the two films, and PET-MAD relaxed them, and then, with every mass set to 25 u, melted the middle of the stack at 5000 K, held it at 3200 K for 4.5 ps, cooled it to 1400 K in 9 ps and then to 100 K, and relaxed it. r²SCAN at 500 eV (PAW, Γ point, dipole correction) then relaxed it for up to 12 steps, towards 0.12 eV/Å. Atoms tagged 0 stayed where the potentials put them, and those tagged 2 moved as one body. The undoped stacks' and crystalline oxides' values were calculated beforehand in the DFT code, with the same PAW files. A threshold shift is the vacuum step of a blank, which is the same stack with a layer of HfO₂, less this stack's.", "check_against_measurements": "This method missed its check: for six elements, differences between mean shifts were 0.32 V off, where 0.25 was allowed and predicting no change gives 0.44. That supports a large change's direction, and not its size. The other quantities are unchecked. Measured with Y alone, in other stacks: −0.14 V for 0.1 nm of its oxide, and −0.22 V for 0.7 nm (Zheng et al., IEEE Transactions on Electron Devices, 2022).", "limits": "There is no silicon channel, gate metal or fixed charge, and the layer was put at the interface by hand. The potentials have no explicit long-range electrostatics. PET-MAD's energies favour large dipoles more than r²SCAN's do, so it probably exaggerates differences between layers. The slab's free faces can set its gap. The melt's height is fixed by an assumed volume for each oxide, which the added thickness mostly repeats.", "note": "This is one small glass. Its step scatters from glass to glass by 0.6 to 1.2 V, depending on the layer, so only the mean of many is a prediction. A state's shares are as the DFT code divides it among the atoms, and another division would give other shares.", "zero_of_the_shifts": "The blank only adds HfO₂ to HfO₂, which should shift nothing, yet its vacuum step lies 0.26 ± 0.05 V from that of the stack with no layer, for an unknown cause. So the zero of these shifts is unsure by about that much, and those from the blank were mostly more negative than the measured ones.", "threshold_shift_of_all_cells_V": {"mean": -0.3, "standard_error": 0.068, "cells": 128, "mean_from_the_stack_with_no_layer": -0.035}, "r2SCAN": {"vacuum_step_hafnia_less_silica_eV": -1.174, "slab_gap_eV": 4.225, "highest_filled_state_shares": {"Si": 0.03, "O": 0.94, "Hf": 0.01, "Mg": 0.01, "Y": 0.0}, "lowest_empty_state_shares": {"Si": 0.0, "O": 0.42, "Hf": 0.58, "Mg": 0.0, "Y": 0.0}, "threshold_shift_V": -0.306, "largest_force_left_eV_per_angstrom": 0.102, "dopants": {"Mg": {"effective_coordination_number": 4.3, "oxygen_bond_angstrom": 2.009, "share_of_its_oxygens_on_Si": 0.55, "share_of_its_oxygens_on_Hf": 0.64}, "Y": {"effective_coordination_number": 5.27, "oxygen_bond_angstrom": 2.285, "share_of_its_oxygens_on_Si": 0.09, "share_of_its_oxygens_on_Hf": 0.91}}, "Si_O_Si_bridges": 43, "oxygens_on_one_Si": 10, "O_O_bonds": 0}, "structure_from_the_learned_potentials": {"cell_angstrom": [10.5, 10.5, 28.0], "elements": "Si O Si O O O O O O Si O O Si O O O Si O O O Si O O O Si O O O O O Si O Si Si Si Si Si Si O O O O O Si Si O O O Si O O Si O Si Si O O Si O Si O O O O Si O O O O O Si O O Hf O O O O O O O O Hf Hf O Hf O O Hf O O O O O O O O O Hf Hf Hf Hf Hf Hf Hf O Hf O O O O O Hf Hf Hf Hf O O O Hf O O O Hf O O O Hf O O O O O Hf Hf O O O O Hf O Hf O O O O Mg O O Mg O O O Y Mg Mg O Y Mg Mg O", "tags": "00101001100001000111111100000101000011100011011011010110011001000110111021122122111211212121211222121211122111121121221122221122221212211212122111111111111111111", "positions_angstrom": [[4.132, 8.754, 5.894], [2.688, 8.373, 5.193], [1.849, 2.072, 12.576], [7.721, 10.191, 6.256], [7.494, 8.597, 12.22], [3.812, 10.216, 6.502], [1.936, 1.716, 6.013], [4.269, 2.495, 10.244], [6.086, 5.026, 13.31], [5.612, 3.394, 6.606], [0.353, 2.418, 8.103], [10.269, 0.332, 6.609], [8.254, 7.881, 8.43], [9.341, 2.776, 10.284], [8.756, 3.938, 7.865], [3.432, 5.638, 8.313], [9.342, 2.672, 8.696], [1.912, 1.543, 10.978], [4.747, 8.597, 12.024], [6.827, 2.037, 10.303], [3.546, 8.861, 10.941], [6.064, 4.482, 10.641], [6.009, 10.29, 13.703], [1.391, 6.557, 10.058], [0.407, 1.832, 6.564], [3.043, 1.366, 8.282], [9.001, 9.326, 8.413], [4.945, 4.82, 6.183], [0.233, 7.231, 5.514], [2.067, 8.58, 11.627], [9.237, 6.753, 5.953], [3.622, 7.824, 9.703], [8.638, 3.799, 6.238], [2.546, 6.866, 8.938], [3.883, 5.871, 6.758], [1.753, 7.31, 6.04], [1.008, 7.339, 11.453], [6.055, 8.847, 12.985], [3.731, 10.35, 10.354], [9.83, 2.774, 5.737], [2.514, 5.866, 5.862], [5.71, 3.415, 8.211], [1.094, 6.341, 12.737], [1.993, 4.979, 13.089], [7.04, 8.724, 6.036], [8.522, 1.036, 12.27], [1.415, 3.651, 12.384], [8.46, 1.379, 8.218], [5.692, 3.111, 9.808], [0.737, 1.559, 13.758], [4.424, 7.41, 6.782], [8.375, 7.494, 11.419], [5.634, 8.903, 5.232], [6.946, 4.773, 11.966], [8.166, 2.168, 11.232], [9.16, 6.843, 7.576], [8.917, 5.226, 5.525], [3.175, 1.326, 9.94], [7.882, 7.443, 9.891], [3.354, 1.25, 6.714], [6.888, 8.104, 7.558], [9.96, 7.861, 11.441], [7.098, 3.296, 5.941], [4.581, 2.198, 6.202], [8.854, 0.055, 7.368], [8.458, 1.16, 15.36], [6.157, 2.653, 14.478], [1.863, 7.658, 7.66], [7.969, 6.003, 11.891], [3.257, 1.859, 13.267], [6.113, 4.218, 14.782], [8.114, 7.74, 5.29], [9.263, 1.499, 22.753], [8.763, 1.546, 17.407], [10.07, 4.933, 18.688], [6.454, 1.496, 22.803], [9.264, 5.001, 22.751], [2.186, 8.462, 19.144], [1.524, 3.247, 20.992], [4.019, 8.497, 22.754], [10.244, 8.409, 18.708], [1.527, 6.479, 17.144], [0.625, 6.773, 15.191], [0.058, 10.246, 22.38], [2.281, 1.579, 19.148], [6.14, 3.179, 18.807], [4.014, 1.504, 22.749], [6.913, 5.081, 19.111], [7.891, 1.498, 21.28], [7.535, 1.495, 19.24], [4.055, 6.746, 20.794], [4.732, 4.775, 15.38], [9.27, 8.499, 22.754], [7.836, 3.435, 12.294], [7.024, 7.203, 17.046], [4.011, 5.001, 22.755], [6.453, 4.997, 22.804], [4.049, 3.254, 20.794], [7.803, 6.932, 15.048], [5.308, 6.748, 22.38], [8.679, 8.588, 17.44], [2.643, 4.999, 21.278], [0.846, 3.289, 18.583], [0.684, 6.584, 18.949], [6.015, 6.92, 18.731], [6.774, 3.248, 20.991], [0.061, 6.748, 22.376], [2.136, 3.142, 16.88], [2.289, 10.408, 17.214], [10.0, 10.262, 17.018], [10.302, 1.529, 18.808], [9.3, 3.246, 20.797], [3.277, 5.101, 16.786], [3.568, 1.622, 17.432], [7.891, 4.998, 21.28], [6.144, 10.258, 18.978], [9.303, 10.246, 20.796], [1.204, 4.998, 22.801], [10.046, 3.128, 16.777], [0.93, 10.249, 18.664], [1.204, 1.497, 22.807], [6.46, 8.499, 22.806], [6.777, 10.247, 20.988], [5.303, 3.248, 22.378], [1.518, 4.809, 14.709], [7.357, 10.301, 17.391], [6.779, 6.749, 20.993], [5.311, 10.246, 22.378], [1.527, 10.248, 20.992], [4.054, 10.244, 20.797], [5.015, 1.361, 18.811], [9.304, 6.749, 20.794], [4.322, 6.339, 17.892], [2.646, 8.499, 21.28], [2.64, 1.498, 21.281], [5.006, 8.781, 18.367], [7.494, 8.483, 19.22], [1.53, 6.75, 20.986], [2.138, 4.933, 19.13], [0.054, 3.246, 22.38], [4.744, 0.71, 16.079], [7.896, 8.498, 21.281], [1.211, 8.496, 22.803], [7.442, 4.901, 15.455], [7.432, 3.102, 17.347], [0.931, 8.655, 15.055], [0.876, 3.005, 15.285], [3.466, 5.366, 12.762], [3.182, 6.852, 15.453], [4.449, 6.344, 14.038], [4.508, 3.549, 17.688], [8.262, 8.92, 15.35], [9.451, 6.744, 16.597], [3.197, 8.322, 17.124], [6.731, 10.414, 15.557], [4.742, 1.282, 14.189], [6.013, 7.642, 14.113], [10.054, 10.236, 14.642], [7.86, 2.048, 13.801], [8.655, 4.725, 17.199], [9.437, 6.685, 14.084]]}, "structure_after_r2SCAN": {"cell_angstrom": [10.5, 10.5, 28.0], "elements": "Si O Si O O O O O O Si O O Si O O O Si O O O Si O O O Si O O O O O Si O Si Si Si Si Si Si O O O O O Si Si O O O Si O O Si O Si Si O O Si O Si O O O O Si O O O O O Si O O Hf O O O O O O O O Hf Hf O Hf O O Hf O O O O O O O O O Hf Hf Hf Hf Hf Hf Hf O Hf O O O O O Hf Hf Hf Hf O O O Hf O O O Hf O O O Hf O O O O O Hf Hf O O O O Hf O Hf O O O O Mg O O Mg O O O Y Mg Mg O Y Mg Mg O", "tags": "00101001100001000111111100000101000011100011011011010110011001000110111021122122111211212121211222121211122111121121221122221122221212211212122111111111111111111", "positions_angstrom": [[4.132, 8.754, 5.894], [2.688, 8.373, 5.193], [1.743, 2.133, 12.47], [7.721, 10.191, 6.256], [7.494, 8.581, 12.205], [3.812, 10.216, 6.502], [1.936, 1.716, 6.013], [4.248, 2.532, 10.243], [6.061, 5.126, 13.177], [5.612, 3.394, 6.606], [0.353, 2.418, 8.103], [10.269, 0.332, 6.609], [8.254, 7.881, 8.43], [9.338, 2.762, 10.282], [8.756, 3.938, 7.865], [3.432, 5.638, 8.313], [9.342, 2.672, 8.696], [1.858, 1.562, 10.899], [4.748, 8.555, 11.921], [6.803, 2.039, 10.297], [3.547, 8.895, 10.876], [6.078, 4.51, 10.564], [5.936, 10.346, 13.533], [1.402, 6.551, 10.056], [0.407, 1.832, 6.564], [3.043, 1.366, 8.282], [9.001, 9.326, 8.413], [4.945, 4.82, 6.183], [0.233, 7.231, 5.514], [2.068, 8.634, 11.561], [9.237, 6.753, 5.953], [3.612, 7.869, 9.638], [8.638, 3.799, 6.238], [2.546, 6.866, 8.938], [3.883, 5.871, 6.758], [1.753, 7.31, 6.04], [1.017, 7.39, 11.408], [6.022, 8.872, 12.898], [3.748, 10.402, 10.361], [9.83, 2.774, 5.737], [2.514, 5.866, 5.862], [5.71, 3.415, 8.211], [1.124, 6.409, 12.701], [1.972, 4.984, 12.98], [7.04, 8.724, 6.036], [8.482, 1.05, 12.278], [1.317, 3.708, 12.238], [8.46, 1.379, 8.218], [5.678, 3.12, 9.796], [0.61, 1.621, 13.608], [4.424, 7.41, 6.782], [8.403, 7.501, 11.402], [5.634, 8.903, 5.232], [6.959, 4.808, 11.879], [8.147, 2.164, 11.211], [9.16, 6.843, 7.576], [8.917, 5.226, 5.525], [3.164, 1.36, 9.926], [7.872, 7.463, 9.887], [3.354, 1.25, 6.714], [6.888, 8.104, 7.558], [9.977, 7.916, 11.373], [7.098, 3.296, 5.941], [4.581, 2.198, 6.202], [8.854, 0.055, 7.368], [8.364, 1.176, 15.231], [6.048, 2.734, 14.322], [1.863, 7.658, 7.66], [8.038, 5.982, 11.805], [3.131, 1.964, 13.213], [6.041, 4.298, 14.642], [8.114, 7.74, 5.29], [9.15, 1.525, 22.537], [8.677, 1.56, 17.256], [9.99, 4.967, 18.497], [6.341, 1.523, 22.587], [9.151, 5.028, 22.535], [2.1, 8.498, 18.931], [1.411, 3.274, 20.776], [3.906, 8.524, 22.538], [10.15, 8.43, 18.535], [1.467, 6.524, 16.948], [0.631, 6.868, 14.987], [-0.055, 10.272, 22.164], [2.204, 1.613, 18.948], [6.049, 3.211, 18.588], [3.901, 1.53, 22.533], [6.817, 5.109, 18.903], [7.778, 1.525, 21.064], [7.437, 1.522, 19.034], [3.942, 6.773, 20.578], [4.682, 4.905, 15.229], [9.157, 8.526, 22.538], [7.821, 3.461, 12.237], [6.971, 7.204, 16.855], [3.898, 5.028, 22.539], [6.34, 5.023, 22.589], [3.936, 3.281, 20.578], [7.774, 6.965, 14.863], [5.195, 6.774, 22.164], [8.6, 8.618, 17.254], [2.53, 5.026, 21.062], [0.755, 3.31, 18.405], [0.594, 6.621, 18.739], [5.927, 6.95, 18.502], [6.661, 3.275, 20.775], [-0.052, 6.774, 22.16], [2.046, 3.159, 16.705], [2.203, 10.446, 17.022], [9.909, 10.29, 16.856], [10.222, 1.554, 18.65], [9.187, 3.273, 20.581], [3.166, 5.126, 16.603], [3.478, 1.651, 17.246], [7.778, 5.025, 21.064], [6.039, 10.286, 18.769], [9.19, 10.273, 20.58], [1.092, 5.025, 22.586], [9.953, 3.148, 16.616], [0.846, 10.267, 18.459], [1.091, 1.523, 22.591], [6.347, 8.526, 22.59], [6.664, 10.274, 20.772], [5.191, 3.275, 22.162], [1.494, 4.808, 14.585], [7.273, 10.326, 17.211], [6.666, 6.776, 20.778], [5.198, 10.273, 22.162], [1.414, 10.275, 20.776], [3.941, 10.271, 20.581], [4.921, 1.399, 18.619], [9.191, 6.776, 20.578], [4.235, 6.396, 17.64], [2.534, 8.526, 21.064], [2.527, 1.525, 21.065], [4.927, 8.811, 18.128], [7.392, 8.51, 19.012], [1.417, 6.776, 20.77], [2.063, 4.958, 18.913], [-0.059, 3.273, 22.164], [4.673, 0.713, 15.911], [7.783, 8.525, 21.065], [1.098, 8.523, 22.587], [7.418, 4.921, 15.275], [7.336, 3.122, 17.139], [0.835, 8.76, 14.886], [0.786, 3.025, 15.136], [3.443, 5.33, 12.6], [3.012, 6.93, 15.181], [4.368, 6.42, 13.851], [4.419, 3.584, 17.471], [8.165, 8.964, 15.175], [9.397, 6.8, 16.39], [3.119, 8.371, 16.897], [6.644, 10.434, 15.394], [4.663, 1.334, 14.034], [5.929, 7.707, 14.046], [9.904, 10.274, 14.404], [7.797, 2.161, 13.759], [8.59, 4.745, 17.01], [9.411, 6.807, 13.887]]}, "run_times": ["melt and quench of 2 cells with the learned potential PET-MAD, 64 runs (161 atoms): 2,203 to 5,291 s each on 4 vCPUs (AMD EPYC, Intel Xeon).", "r²SCAN relaxation, 128 runs (161 atoms): 107 to 1,640 s each on 16 vCPUs (AMD EPYC, Intel Xeon).", "HSE06 single point, 4 runs (161 atoms): 355 to 599 s each on 16 vCPUs (AMD EPYC)."]}